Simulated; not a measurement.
{"formula": "OsS2", "space_group": "Pa-3", "property": "relaxed structure and formation energy", "method": {"name": "r²SCAN", "program": "our DFT code", "known_error": "On compounds other than oxides and halides in our tests, it missed measured formation enthalpies by 0.06 eV per atom and volumes by 1.6% on average. Its competing phases and elements may have used any of our builds. Put on one zero, their energies agreed within 0.13 meV per atom in nine of ten, but about one magnetic run in fifty ended in another state."}, "notes": ["A learned potential took the relaxation's first steps, and DFT finished it. No distortion of lower symmetry was looked for, except any that an order of spins or orbitals brings, so the crystal may be unstable against one.", "The values with spin–orbit coupling rest on a further run, with no atom moved. All the others leave it out. In our tests on six compounds, our DFT code and VASP differed by 0.01 eV per atom on average in the coupling's effect on the formation energy.", "The hull is built from a list of measured and predicted phases of these elements, in the same method. Most of those were relaxed by a learned potential and then loosely by DFT, which in a few left the potential's cell as it was.", "In our tests the cohesive energies of 22 transition metals missed by 0.4 eV per atom on average, and a compound carries its elements' errors in proportion.", "The formation energy is relative to hcp Os and orthorhombic S₈.", "The list of phases keeps few compounds that are far from stable, so others may well be bound, and the lowest mixture would then be lower.", "Its two gaps alone don't show whether spin–orbit coupling has inverted the bands."], "caution": "Some of these results are doubtful; see the notes after them.", "structure": {"cell": {"a": 5.639}, "sites": [["Os", "4a", 0, 0, 0], ["S", "8c", 0.385, 0.385, 0.385]], "relaxed_in": "r²SCAN", "before_relaxation": {"source": "a measured one from the Crystallography Open Database", "space_group": "Pa-3", "cell": {"a": 5.619}, "sites": [["Os", "4a", 0, 0, 0], ["S", "8c", 0.3862, 0.3862, 0.3862]]}}, "values": {"formation_energy_eV_per_atom": -0.496, "energy_above_hull_meV_per_atom": 0, "cohesive_energy_eV_per_atom": 5.17, "band_gap_eV": 0.14, "gap_is_direct": false, "least_direct_gap_eV": 0.43, "density_g_per_cm3": 9.42, "volume_Å3_per_atom": 14.94, "magnetic_order": "none", "formation_energy_with_spin_orbit_eV_per_atom": -0.481, "band_gap_with_spin_orbit_eV": 0.07, "least_direct_gap_with_spin_orbit_eV": 0.21, "dimensions_of_bonding": 3, "is_polar": false, "nearest_neighbours_Å": {"S–S": 2.25, "Os–S": 2.36}, "neighbours": {"Os": "6 S at 2.36 Å [OsS₆ octahedron, angles 86 to 94°]", "S": "1 S at 2.25 Å and 3 Os at 2.36 Å"}, "shortest_distances_of_other_pairs_Å": {"Os–Os": 3.99}, "lowest_mixture_of_other_formulas": [{"formula": "S", "share_of_atoms": 0.667}, {"formula": "Os", "share_of_atoms": 0.333}], "energy_above_that_mixture_meV_per_atom": -496}, "measured": ["Measured at an unlisted temperature: a = 5.619 Å (Stingl et al., Zeitschrift für Kristallographie, 1992; COD 9008419). The relaxed volume is 1.1% larger. In the measured cell, the relaxed fractional coordinates put every atom within 0.02 Å of its measured place.", "The measured enthalpy of formation is −0.507 eV per atom, taken here to be of the form with space group Pa-3 (quoted by Tiwari et al., arXiv:2101.04767, 2021).", "A measured enthalpy of formation is usually for about 298 K, and from the elements in their standard states. It includes zero-point motion and the heat that the compound and its elements take up from 0 K, which a calculated formation energy leaves out.", "Measured: cohesive energy 5.11 eV per atom (heats of formation).", "Measured: cohesive energy 5.19 eV per atom.", "Measured: density 9.52 g/cm³ (erlichmanite, from X-ray cell).", "Measured: density 9.47 g/cm³ (cubic).", "Measured: formation enthalpy -0.504 eV/atom (298 K).", "Measured: formation enthalpy -146.02 kJ/mol (298 K).", "Measured: formation enthalpy -35 kcal/mol (298 K).", "Measured: optical gap 2.0 eV (298 K).", "Measured: optical gap 2.0 eV (300 K, direct).", "Measured: volume 14.79 Å³/atom (diffraction)."], "notes_on_the_results": {"notes": ["With a gap as narrow as this crystal's, r²SCAN can put the wrong valley lowest, as it does in Ge.", "Through its 6 S, Os shares corners with 12 Os (Os–S–Os 116°).", "Learned potentials relaxed some other structures of this formula and put them higher, and DFT didn't calculate them, so one may still be lower. The nearest are in space groups Pnnm and P-1, and are estimated to lie about 35 and 155 meV per atom higher.", "The relaxed crystal is itself among the listed phases, one from the Materials Project, and the Materials Project or the COD lists a sample in its space group.", "No moments survive from a start with parallel spins.", "The band gap is indirect, from a point near k = (0.45, 0, 0) to Γ. The least direct gap lies at Γ. Here k is in the reciprocal axes of the conventional cell.", "In r²SCAN, a gap as narrow as this crystal's is often half the real one, or less."]}, "run_times": {"relaxation_and_ground_state": ["Our DFT code, r²SCAN single point, 6 runs (12 atoms): from 4 s (5×5×5 k-mesh, light settings) to 8 s (54 k-points, spin-polarised) on 4 vCPUs (AMD EPYC), summing to 37 s.", "Our DFT code, r²SCAN relaxation (12 atoms, 5×5×5 k-mesh, 4 steps): 7 s on 4 vCPUs (AMD EPYC).", "Our DFT code, r²SCAN single point with band energies, 3 runs (12 atoms, 128 k-points): from 6 s (bands at 13 k-points) to 12 s (bands at 59 k-points) on 4 vCPUs (AMD EPYC), summing to 24 s.", "Our DFT code, r²SCAN+SOC single point with band energies, 3 runs (12 atoms, 5×5×5 k-mesh): from 7 s to 8 s (both of those: bands at 9 k-points) on 16 vCPUs (AMD EPYC), summing to 22 s.", "Together these used 10 vCPU-minutes."]}}